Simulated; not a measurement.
{"formula": "Sc5Ge2As", "space_group": "I4/mcm", "property": "electric field gradients and quadrupole couplings", "method": {"name": "r²SCAN", "program": "dft", "known_error": "In our tests on 74 crystals, none a known magnet or with a U, 83 quadrupole couplings lay typically 10% from the measured ones, but small ones can be far off, and in four salts with nearly degenerate d orbitals Fe's Mössbauer splittings were mostly 1.6 to 3 times too large."}, "notes": ["The gradients are for atoms at rest. Vzz is the tensor's principal value of largest size. A coupling is the size of eQVzz/h, for the isotope's tabulated quadrupole moment Q (Stone, IAEA, INDC(NDS)-0833, 2021). A site's number counts its element's sites in the structure's order.", "The gradients are those of the magnetic state, whose order, uneven filling of the orbitals or slight distortion can give a site a gradient or an asymmetry that the structure's symmetry forbids. Where it makes a site's atoms differ, the largest is given. An NQR line leaves out the hyperfine field of that order, which would split it.", "The remaining notes are on the crystal's structure and ground state.", "r²SCAN can give a metal moments that are too large, or that the real one lacks, and can choose the wrong order."], "caution": "Some of these results are doubtful; see the notes after them.", "structure": {"cell": {"a": 7.154, "c": 12.525}, "sites": [["Sc", "4c", 0, 0, 0], ["Sc", "16l", 0.1614, 0.6614, 0.1474], ["Ge", "8h", 0.3594, 0.8594, 0], ["As", "4a", 0, 0, 0.25]], "relaxed_in": "r²SCAN", "starting_structure": "a guess, made by putting other elements into a known structure and scaling its cell"}, "values": {"sites": {"Sc1": {"Vzz_1e21_V_per_m2": 7.0, "asymmetry": 0.0, "isotope": "45Sc", "quadrupole_coupling_size_MHz": 37.3, "highest_NQR_line_MHz": 7.98}, "Sc2": {"Vzz_1e21_V_per_m2": 1.77, "asymmetry": 0.88, "isotope": "45Sc", "quadrupole_coupling_size_MHz": 9.42, "highest_NQR_line_MHz": 1.85}, "Ge": {"Vzz_1e21_V_per_m2": 7.13, "asymmetry": 0.53, "isotope": "73Ge", "quadrupole_coupling_size_MHz": 33.8, "highest_NQR_line_MHz": 5.5}, "As": {"Vzz_1e21_V_per_m2": 1.88, "asymmetry": 0.0, "Vzz_axis": "along c (towards a neighbouring Sc)", "isotope": "75As", "quadrupole_coupling_size_MHz": 14.1, "highest_NQR_line_MHz": 7.07}}}, "ground_state": {"method": "r²SCAN", "program": "dft", "energy_above_hull_meV_per_atom": 102, "magnetic_order": "ferromagnetic"}, "notes_on_the_results": {"notes": ["By Löwdin's projections, As's p orbital along the axis of Vzz holds 1.38 electrons, and the two across it 1.39 each on average. These counts move charge from anions to cations, so they compare only between sites with like neighbours, and to about 0.03 electron. In our tests an imbalance of under 0.2 electron followed the gradient poorly.", "At Sc1, Sc2 and Ge, a coarser mesh of k-points may change the gradient by up to a quarter, or by 0.04 × 10²¹ V/m² where it is small.", "Where the asymmetry is near 1, Vzz's sign and axis say little."]}, "run_times": {"this_property": ["r²SCAN single point with electric field gradients, 2 runs (16 atoms, spin-polarised): 37 s (288 k-points) and 48 s (600 k-points) on 16 vCPUs.", "r²SCAN single point (16 atoms, 288 k-points, spin-polarised): 41 s on 16 vCPUs (AMD EPYC).", "Together these used 34 vCPU-minutes."]}}